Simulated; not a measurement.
{"formula": "Ba3NiSb2O9", "space_group": "P-3m1", "property": "magnetic ordering temperature, exchange couplings and magnons", "method": {"name": "r²SCAN+U (U = 2.4 eV on Ni) fit to collinear orders' energies, with a classical Monte Carlo", "program": "The DFT code and UppASD 6.0.2", "known_error": "On oxides and fluorides with a U it was mostly too low, and came within a quarter of the measured ordering temperature for 7 of 9 in our first test but only 1 of 11 in a second, where it gave 0.1 to 2 times the measured one, and it was far too high for a ferromagnetic iodide."}, "notes": ["These values belong to the calculated collinear order, which may well not be the real one, and another order would have others.", "The couplings are from the energies of collinear orders, with the relaxed crystal held. 6 runs were made, in cells of up to 30 atoms. The k-meshes have 24 to 36 points.", "They are fitted to E = −Σ J e·e over pairs of unit vectors, so a positive J favours parallel spins. There are 3 couplings, out to 9.1 Å, which take in those of longer bonds. They have as many terms as there are energies, so nothing tests the fit.", "The model leaves out anisotropy, which can hold a collinear order against a small gain.", "The Curie–Weiss temperature is much rougher than an ordering temperature, and can have the wrong sign where couplings compete.", "A coupling's neighbours are the number of such pairs that an atom of its first site has, on average.", "With the same couplings, quantum spins S would have mean-field and Curie–Weiss temperatures (S + 1)/S times as large as these classical ones.", "With a U the couplings and magnons may still be too strong. Classical spins order too low, which can hide that in the temperature.", "The values leave out spin–orbit coupling.", "The remaining notes are on the crystal's structure and ground state.", "In our tests on oxides of divalent Mn or Ni, the gap in r²SCAN with a U was mostly too narrow, by up to 1.8 eV.", "r²SCAN+U can choose the wrong magnetic order, or give one to a crystal that really has none."], "caution": "Some of these results are doubtful; see the notes after them.", "values": {"neel_temperature_K": null, "mean_field_temperature_K": null, "curie_weiss_temperature_K": -73, "model_keeps_the_order": false, "magnon_bandwidth_meV": null, "mean_spins_with_what_they_induce_μB": {"Ni": 2.0}, "chief_couplings": [{"pair": "Ni–Ni", "distance_Å": 5.76, "neighbours": 6, "spins": "67% opposed", "J_meV": -2.94}, {"pair": "Ni–Ni", "distance_Å": 7.09, "neighbours": 2, "spins": "opposed", "J_meV": -0.19}, {"pair": "Ni–Ni", "distance_Å": 9.14, "neighbours": 12, "spins": "33% opposed", "J_meV": -0.06}]}, "structure": {"cell": {"a": 5.762, "c": 7.093}, "sites": [["Ba", "1a", 0, 0, 0], ["Ba", "2d", "1/3", "2/3", 0.345], ["Ni", "1b", 0, 0, 0.5], ["Sb", "2d", "1/3", "2/3", 0.8274], ["O", "3e", 0.5, 0, 0], ["O", "6i", 0.1703, 0.8297, 0.6766]], "relaxed_in": "r²SCAN+U (U = 2.4 eV on Ni)", "starting_structure": "a calculated one from the Alexandria database"}, "ground_state": {"method": "r²SCAN+U", "program": "dft", "energy_above_hull_meV_per_atom": 0, "magnetic_order": "antiferromagnetic"}, "notes_on_the_results": {"notes": ["All of one atom's couplings add up to: Ni +6.02 meV. In such a sum each counts as positive where it favours this order. In the model, parallel spins lie 12 meV per spin above this order, with the structure held.", "Cooled in UppASD, the model ends in a spiral or canted state, 1.4 meV per spin below this order. That gain is 31.9% of the cooled state's energy. In that state the Ni–Ni pairs at 5.76 Å that are parallel in this order have a mean cosine of −0.50, and the Ni–Ni pairs at 5.76 Å that are opposed in this order have a mean cosine of −0.50.", "In a classical Monte Carlo (UppASD) the cooled state orders at 11 K, against 34 K in mean field. Since that state isn't the collinear order that was calculated, neither of its temperatures is given as a value. In one direction its order has next to no stiffness, since its layers or chains are hardly coupled or since couplings cancel, and a lone layer or chain of such spins never quite orders. So the Monte Carlo's figure is only an estimate: the temperature at which the order spreads across the finite sample that was simulated, or across one of its layers. Whether and where the real crystal orders would depend on its anisotropy and on quantum fluctuations, which are left out.", "The remaining notes are on the crystal's structure and ground state.", "A non-collinear magnetic order, of which none was calculated, is likely to be lower."]}, "run_times": {"this_property": ["r²SCAN+U single point, 4 runs (30 atoms, 24 k-points, spin-polarised): 6 to 21 s each on 16 vCPUs, summing to 50 s.", "r²SCAN+U single point, 2 runs (30 atoms, 36 k-points, spin-polarised): 12 to 14 s each on 4 vCPUs (AMD EPYC).", "UppASD, classical Heisenberg Monte Carlo temperature scan with the model's ground state (2 spins and 20 couplings per cell, supercells of some thousands of spins): 33 s on 16 vCPUs (AMD EPYC).", "Together these used 24 vCPU-minutes."]}}